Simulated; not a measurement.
{"subject": "Diffusion of one Mo adatom at an A step (with a square microfacet) of Re(0001)", "series": ["Adatoms at an A step (with a square microfacet) of Re(0001), in which the adatom changes", "Mo adatoms at an A step (with a square microfacet) of metals' close-packed faces, in which the substrate's metal changes"], "substrate": "The cell has Re₁₀₈ and one adatom, in 8.25 × 19.58 Å at 90°, and is 24.9 Å high. It was cut from the hcp crystal (a = 2.752 Å in r²SCAN+rVV10, and r²SCAN+rVV10's c/a of 1.618), with close-packed rows along x, and its lowest 54 atoms are held. The slab is the vicinal (1 0 -1 8) face, whose straight steps have no kinks and lie only four or five rows apart. The clean slab was relaxed in each semilocal method, also from one random shake, which found nothing lower by over 0.02 eV. No other reconstruction was tried, whatever the real face does.", "method": {"r²SCAN+rVV10": "Plane-wave PAW in the DFT code, with a cutoff of 450 eV (the middle of a smooth one), 4 × 2 k-points shifted off Γ, Gaussian smearing of 0.15 eV extrapolated to zero, and a dipole correction. Spin is collinear, with a free moment. Each site and saddle is converged to 0.03 eV/Å on DFT's own forces, and each saddle's DFT curvature along its path is negative or nearly zero, unless a doubt says otherwise. Forces had an SCF tolerance of 1e-6 eV an atom, which is looser than the default. Each energy had the default, and the program's search for lower electronic states.", "PBEsol": "Converged in the same way at its own lattice constant (-0.0%), with a cutoff of 420 eV. Its points began at r²SCAN+rVV10's, and it had no search of its own for other sites or paths.", "RPBE": "Converged in the same way at its own lattice constant (+1.2%), with a cutoff of 420 eV. Its points began at r²SCAN+rVV10's, and it had no search of its own for other sites or paths.", "search": "The learned potential PET-MAD-S v1.6.0, corrected to this case's 39 r²SCAN+rVV10 points, proposed the structures. From 17 unlike places it found 8 sites and traced 4 paths between sites, and 4 exchanges with one surface atom, of which DFT followed the lowest if it came within about 0.6 eV of the hops. Every energy here is DFT's, but which sites a saddle joins, and the stability of each point in other directions, rest on that corrected potential.", "left_out": "The energies have no zero-point or thermal part, and no spin–orbit coupling. The cell is neutral, and the surface has no defects but those named."}, "known_errors": ["Against 5 measured barriers along steps, r²SCAN+rVV10's median error is 35% (0.27 eV), and against 10 measured Ehrlich–Schwoebel barriers it is 0.15 eV (120% of their mean size), with 0.68 eV the worst. PBEsol's are 39% and 136%, and RPBE's 30% and 98%. Always guessing the median measured value would err by 18% and 0.05 eV (44%), so both miss our marks. It was noticed afterwards that one measured descent probably counts from a trap at the step's brink. Counted so, r²SCAN+rVV10's median error falls to 0.10 eV (85%), which still misses. Real steps have kinks, at which descent can be easier. On flat faces, mostly of metals, r²SCAN+rVV10's barriers have a median error of 26% against 87 measurements, which misses our mark of 20%.", "Against 26 measured adsorption energies of metal atoms, nearly all on metals, r²SCAN+rVV10's median error is 26% (0.53 eV; always guessing the measured median gives 15%), and it binds too strongly in 21. That misses our mark of 10%.", "A harder search from other starts, begun on another potential, was made for 7 random cases of this sort (1 slower one had not ended, and may do worse). It changed none of 27 barriers by over 0.03 eV, and 1 more had a value in only one of the searches. Rearranged structures are only met by chance, and it met one over 0.1 eV below the usual search's lowest in none of those cases.", "In 4 random cases at steps, one more layer with a finer k-mesh and more vacuum changed barriers by a mean of 0.02 eV (4% of their mean size) and at most 0.05 eV, and adsorption energies by a mean of 0.01 eV (1% or less of their mean size) and at most 0.01 eV. It changed one case's Ehrlich–Schwoebel barriers by more, from +0.09 to -0.06 eV by a hop, and from -0.07 to -0.16 by exchange. Wider terraces weren't tried. "], "meanings": "An adsorption energy is from the clean slab and the free atom, and is negative where the atom binds. The terrace's hop runs along the step, between the first and second rows behind the edge's own. A barrier for descending counts from the lowest site at the brink, or from the terrace's if the brink has none. An Ehrlich–Schwoebel barrier is the descent's saddle less that of the terrace's hop. In an exchange the adatom takes the place of an atom of the edge, and pushes it out to the step's foot. Exchange on the terrace and along the foot isn't covered, though on some (100) faces it is the terrace's easier move.", "energies_eV": {"barrier for hopping along the step's foot": {"r²SCAN+rVV10": 0.73, "PBEsol": 0.781, "RPBE": 0.747}, "barrier for descending by a hop": {"r²SCAN+rVV10": 1.127, "PBEsol": 1.157, "RPBE": 1.053}, "Ehrlich–Schwoebel barrier, by a hop": {"r²SCAN+rVV10": 0.82, "PBEsol": 0.807}, "barrier for descending by exchange": {"r²SCAN+rVV10": 0.684, "PBEsol": 0.654, "RPBE": 0.725}, "Ehrlich–Schwoebel barrier, by exchange": {"r²SCAN+rVV10": 0.377, "PBEsol": 0.303}, "adsorption energy at the step's foot": {"r²SCAN+rVV10": -6.02, "PBEsol": -7.115, "RPBE": -5.701}}, "agreement_between_methods": ["The barrier for hopping along the step's foot spans 0.051 eV among these 3 methods, or 7% of their mean size.", "The adsorption energy at the step's foot spans 1.414 eV among these 3 methods, or 23% of their mean size.", "Of descent by a hop and descent by exchange, descent by exchange is lower in r²SCAN+rVV10, PBEsol and RPBE.", "They agree on the sign of each energy that more than one of them gives."], "rates_per_second": {"about": "At 25, 100, 250 and 400 °C, for crossing one copy of that saddle from the site that its barrier counts from, by transition-state theory with no tunnelling or recrossing. Every method takes r²SCAN+rVV10's prefactors, which treat the adatom alone, on a held slab, as a quantum harmonic oscillator. The prefactors haven't been checked against measurements, and an error of 0.1 eV in a barrier changes a rate 49-fold at 25 °C and 5.6-fold at 400 °C.", "hopping on the terrace": {"prefactor": "3.2e12, 3.2e12, 3.2e12, 3.2e12 (from vibrations of 3.4, 3.7 and 8.0 THz at the site, and 4.1 and 7.6 THz across the saddle)", "r²SCAN+rVV10": "3.1e4, 1.3e6, 8.6e7, 8.9e8", "PBEsol": "1.2e4, 6.0e5, 5.0e7, 5.9e8", "RPBE": "6.3e4, 2.2e6, 1.3e8, 1.2e9", "fastest_over_slowest": "5.1, 3.7, 2.5, 2.1"}, "hopping along the step's foot": {"prefactor": "3.0e12, 3.0e12, 3.0e12, 3.0e12 (from vibrations of 2.9, 3.5 and 6.5 THz at the site, and 3.1 and 7.0 THz across the saddle)", "r²SCAN+rVV10": "1.4e0, 4.2e2, 2.8e5, 1.0e7", "PBEsol": "1.9e-1, 8.5e1, 9.0e4, 4.3e6", "RPBE": "7.1e-1, 2.5e2, 1.9e5, 7.7e6", "fastest_over_slowest": "7.3, 4.9, 3.1, 2.4"}, "descending by a hop": {"prefactor": "3.7e12, 3.7e12, 3.7e12, 3.7e12 (from vibrations of 3.3, 3.8 and 7.8 THz at the site, and 4.4 and 6.3 THz across the saddle)", "r²SCAN+rVV10": "3.3e-7, 2.2e-3, 5.1e1, 1.3e4", "PBEsol": "1.0e-7, 8.8e-4, 2.6e1, 8.0e3", "RPBE": "5.9e-6, 2.2e-2, 2.6e2, 4.8e4", "fastest_over_slowest": "57, 25, 10, 6"}, "descending by exchange": {"prefactor": "3.2e12, 3.2e12, 3.2e12, 3.2e12 (assumed to be that for hopping on the terrace, so these rates may be tenfold off or more)", "r²SCAN+rVV10": "8.8e0, 1.8e3, 8.2e5, 2.4e7", "PBEsol": "2.8e1, 4.7e3, 1.6e6, 4.0e7", "RPBE": "1.8e0, 5.1e2, 3.3e5, 1.2e7", "fastest_over_slowest": "16, 9.1, 4.8, 3.4"}}, "sites_and_saddles_in_r²SCAN+rVV10": {"terrace site": {"nearest_neighbours_A": "1 Re at 2.42, 2 Re at 2.43", "distance_beyond_the_edge's_row_A": -3.16, "height_over_the_edge's_row_A": 1.95, "most_displaced_atom_of_the_slab": "Re, by 0.11 Å", "adatom's_Bader_charge_e": 0.23, "adatom's_Hirshfeld_moment_muB": 0.0, "change_in_the_work_function_eV": -0.36, "atoms_around_the_adatom_A": "Mo 0.00 0.00 0.00; Re 0.00 -1.19 -2.11; Re -1.41 1.23 -1.55; Re 1.41 1.23 -1.55; Re 2.74 -1.09 -2.16; Re -2.74 -1.09 -2.16; Re 0.00 3.49 -1.21; Re 0.00 0.89 -3.79"}, "saddle on the terrace": {"nearest_neighbours_A": "1 Re at 2.37, 1 Re at 2.40, 1 Re at 2.61", "distance_beyond_the_edge's_row_A": -3.64, "height_over_the_edge's_row_A": 1.94, "most_displaced_atom_of_the_slab": "Re, by 0.17 Å", "adatom's_Bader_charge_e": 0.2, "adatom's_Hirshfeld_moment_muB": 0.0, "change_in_the_work_function_eV": -0.37, "adatom's_rough_share_of_the_motion_along_the_path": 0.82, "atoms_around_the_adatom_A": "Mo 0.00 0.00 0.00; Re -0.32 1.84 -1.45; Re 1.14 -0.70 -1.99; Re -1.65 -0.64 -1.92; Re 2.45 1.66 -1.48; Re -3.08 1.67 -1.54; Re -0.30 -2.96 -2.61; Re 1.08 1.37 -3.68"}, "site at the brink": {"energy_over_the_terrace_site_eV": 0.167, "nearest_neighbours_A": "2 Re at 2.40, 1 Re at 2.43", "distance_beyond_the_edge's_row_A": -0.63, "height_over_the_edge's_row_A": 1.82, "most_displaced_atom_of_the_slab": "Re, by 0.18 Å", "adatom's_Bader_charge_e": 0.2, "adatom's_Hirshfeld_moment_muB": 0.0, "change_in_the_work_function_eV": -0.26, "atoms_around_the_adatom_A": "Mo 0.00 0.00 0.00; Re -1.53 1.01 -1.55; Re 1.53 1.02 -1.55; Re 0.00 -1.34 -2.03; Re 2.73 -1.26 -2.09; Re -2.74 -1.26 -2.10; Re -0.01 0.72 -3.74"}, "saddle of the descent by a hop": {"energy_over_the_terrace_site_eV": 1.295, "nearest_neighbours_A": "2 Re at 2.31", "distance_beyond_the_edge's_row_A": 0.92, "height_over_the_edge's_row_A": 1.53, "most_displaced_atom_of_the_slab": "Re, by 0.14 Å", "adatom's_Bader_charge_e": 0.25, "adatom's_Hirshfeld_moment_muB": 0.63, "cell's_moment_muB": 0.39, "change_in_the_work_function_eV": -0.36, "adatom's_rough_share_of_the_motion_along_the_path": 0.92, "atoms_around_the_adatom_A": "Mo 0.00 0.00 0.00; Re -1.48 -0.63 -1.65; Re 1.48 -0.63 -1.65; Re 0.00 -2.90 -2.08; Re -1.39 1.53 -3.28; Re 1.39 1.53 -3.28; Re 0.00 -0.86 -3.82"}, "saddle of the descent by exchange": {"energy_over_the_terrace_site_eV": 0.851, "nearest_neighbours_A": "1 Re at 2.41, 1 Re at 2.42, 1 Re at 2.63, 1 Re at 2.76", "distance_beyond_the_edge's_row_A": -0.63, "height_over_the_edge's_row_A": 1.11, "most_displaced_atom_of_the_slab": "Re, by 1.39 Å, with its neighbours 1 Re at 2.40, 1 Mo at 2.41, 1 Re at 2.43, 1 Re at 2.64, 1 Re at 2.72 Å", "adatom's_Bader_charge_e": 0.24, "adatom's_Hirshfeld_moment_muB": 0.0, "change_in_the_work_function_eV": -0.15, "adatom's_rough_share_of_the_motion_along_the_path": 0.32, "atoms_around_the_adatom_A": "Mo 0.00 0.00 0.00; Re 1.10 1.96 -0.87; Re -1.17 -1.58 -1.41; Re 1.64 -1.53 -1.36; Re -2.45 0.89 -0.92; Re -1.08 0.55 -2.98; Re 3.15 0.65 -0.84; Re 1.63 0.56 -3.04; Re 0.28 -1.74 -3.63; Re 0.09 3.07 -2.74"}, "site at the step's foot": {"nearest_neighbours_A": "2 Re at 2.51, 2 Re at 2.54, 1 Re at 2.97", "distance_beyond_the_edge's_row_A": 2.04, "height_over_the_edge's_row_A": 0.09, "most_displaced_atom_of_the_slab": "Re, by 0.14 Å", "adatom's_Bader_charge_e": 0.33, "adatom's_Hirshfeld_moment_muB": 0.0, "change_in_the_work_function_eV": -0.1, "atoms_around_the_adatom_A": "Mo 0.00 0.00 0.00; Re 1.41 0.07 -2.08; Re -1.42 0.07 -2.07; Re 1.40 -2.07 -0.46; Re -1.41 -2.06 -0.46; Re -0.01 2.45 -1.69; Re -0.01 -2.24 -2.68; Re 2.73 2.40 -1.74; Re -2.75 2.40 -1.74"}, "saddle along the step's foot": {"energy_over_the_terrace_site_eV": -0.312, "nearest_neighbours_A": "1 Re at 2.34, 1 Re at 2.64, 1 Re at 2.65, 1 Re at 2.66", "distance_beyond_the_edge's_row_A": 2.68, "height_over_the_edge's_row_A": -0.2, "most_displaced_atom_of_the_slab": "Re, by 0.28 Å", "adatom's_Bader_charge_e": 0.33, "adatom's_Hirshfeld_moment_muB": 0.0, "change_in_the_work_function_eV": -0.12, "adatom's_rough_share_of_the_motion_along_the_path": 0.91, "atoms_around_the_adatom_A": "Mo 0.00 0.00 0.00; Re 0.00 -0.67 -2.24; Re 0.00 -2.61 -0.36; Re 1.39 1.70 -1.49; Re -1.39 1.70 -1.49; Re 2.78 -0.59 -1.91; Re -2.78 -0.59 -1.91; Re 2.71 -2.64 -0.39; Re -2.71 -2.64 -0.39; Re 0.00 3.98 -1.06; Re 1.40 -2.96 -2.58; Re -1.40 -2.96 -2.58"}}, "clean_surface": {"work_function_eV": {"r²SCAN+rVV10": 4.76, "PBEsol": 4.76, "RPBE": 4.5}}, "free_atom": {"moment_muB": {"r²SCAN+rVV10": 6.0, "PBEsol": 6.0, "RPBE": 6.0}}, "run_times": ["r²SCAN+rVV10 relaxation of a bulk metal in the DFT code (2 atoms): 15 s on 8 vCPUs (AMD EPYC).", "r²SCAN+rVV10 relaxation of a clean slab (108 atoms): 1,430 s on 16 vCPUs (Intel Xeon).", "search for sites and paths on the learned potential PET-MAD-S v1.6.0 (109 atoms): 497 s on 8 vCPUs (AMD EPYC).", "r²SCAN+rVV10 single points that steer the search in the DFT code, 6 runs (109 atoms): 372 to 2,051 s each on 16 vCPUs (AMD EPYC, Intel Xeon, Intel Xeon 6975P-C).", "search for sites and paths on the learned potential PET-MAD-S v1.6.0, corrected to the DFT points so far, 4 runs (109 atoms): 373 to 618 s each on 8 vCPUs (AMD EPYC, Intel Xeon).", "r²SCAN+rVV10 points that settle a minimum, and its search for lower states, in the DFT code, 4 runs (109 atoms): 1,897 to 3,314 s each on 16 vCPUs (AMD EPYC, Intel Xeon).", "convergence of a site or saddle in the DFT code, with no result as it ran out of memory, 7 runs: 972 to 4,171 s each on 16 vCPUs (AMD EPYC, Intel Xeon).", "r²SCAN+rVV10 points that settle a saddle, and its search for lower states, in the DFT code, 4 runs (109 atoms): 1,338 to 3,679 s each on 32 vCPUs (AMD EPYC, Intel Xeon).", "r²SCAN+rVV10 single point of a clean slab, with the search for lower states, in the DFT code (108 atoms): 2,062 s on 16 vCPUs (Intel Xeon).", "r²SCAN+rVV10 states of a free atom in the DFT code (1 atoms): 25 s on 8 vCPUs (AMD EPYC).", "r²SCAN+rVV10 single points for the adatom's vibrations in the DFT code, 6 runs (109 atoms): 471 to 3,941 s each on 16 vCPUs (AMD EPYC, AMD EPYC 9755, Intel Xeon).", "PBEsol relaxation of a bulk metal in the DFT code (2 atoms): 9 s on 8 vCPUs (AMD EPYC).", "PBEsol relaxation of a clean slab, 2 runs (108 atoms): 100 to 880 s each on 16 vCPUs (Intel Xeon 6975P-C).", "PBEsol single point of a clean slab, with the search for lower states, in the DFT code (108 atoms): 758 s on 16 vCPUs (Intel Xeon).", "PBEsol states of a free atom in the DFT code (1 atoms): 10 s on 8 vCPUs (AMD EPYC).", "PBEsol points that settle a minimum, and its search for lower states, in the DFT code, 2 runs (109 atoms): 953 to 1,555 s each on 16 vCPUs (Intel Xeon).", "PBEsol points that settle a saddle, and its search for lower states, in the DFT code, 3 runs (109 atoms): 1,154 to 1,386 s each on 16 vCPUs (AMD EPYC, Intel Xeon).", "PBEsol points that settle a minimum, and its search for lower states, in the DFT code (109 atoms): 633 s on 32 vCPUs (Intel Xeon).", "PBEsol points that settle a saddle, and its search for lower states, in the DFT code (109 atoms): 1,047 s on 32 vCPUs (Intel Xeon).", "RPBE relaxation of a bulk metal in the DFT code (2 atoms): 8 s on 8 vCPUs (AMD EPYC).", "RPBE relaxation of a clean slab, 2 runs (108 atoms): 94 to 1,008 s each on 16 vCPUs (Intel Xeon, Intel Xeon 6975P-C).", "RPBE single point of a clean slab, with the search for lower states, in the DFT code (108 atoms): 627 s on 16 vCPUs (Intel Xeon).", "RPBE states of a free atom in the DFT code (1 atoms): 9 s on 8 vCPUs (AMD EPYC).", "RPBE points that settle a minimum, and its search for lower states, in the DFT code, 3 runs (109 atoms): 1,108 to 2,271 s each on 16 vCPUs (Intel Xeon).", "RPBE points that settle a saddle, and its search for lower states, in the DFT code, 3 runs (109 atoms): 1,799 to 2,644 s each on 16 vCPUs (Intel Xeon).", "RPBE points that settle a saddle, and its search for lower states, in the DFT code (109 atoms): 1,679 s on 32 vCPUs (Intel Xeon)."]}